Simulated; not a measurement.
{"formula": "Li4ZnReO6", "space_group": "C2", "property": "refractive index and optical absorption", "method": {"name": "r²SCAN by independent particles, moved to HSE06's gap, without excitons, local fields, phonons or spin–orbit coupling", "program": "dft", "known_error": "We have no test on magnets, and in our tests on 54 other crystals with direct gaps over 1.2 eV, it missed the refractive index measured below the gap by 3% on average."}, "notes": ["Spin–orbit coupling, which is left out, may change the gap and this spectrum.", "The onsets share the error of HSE06's gap. In our one test on a magnet of a 4d or 5d metal HSE06's gap was about 2 eV wider than the measured one, and in 44 magnetic insulators of 3d metals it missed by 0.7 eV on average.", "The remaining notes are on the crystal's structure and ground state.", "The magnetic orders were compared without spin–orbit coupling, which is strong on Re, and can change which is lowest.", "r²SCAN can choose the wrong magnetic order, or give one to a crystal that really has none."], "caution": "Some of these results are doubtful; see the notes after them.", "structure": {"cell": {"a": 5.097, "b": 8.951, "c": 5.043, "beta": 109.4}, "sites": [["Li", "2a", 0, 0, 0], ["Li", "2a", 0, 0.314, 0], ["Li", "2a", 0, 0.6767, 0], ["Li", "2b", 0, 0.17, 0.5], ["Zn", "2b", 0, 0.8265, 0.5], ["Re", "2b", 0, 0.4985, 0.5], ["O", "4c", 0.2273, 0.4973, 0.2757], ["O", "4c", 0.2306, 0.6542, 0.7383], ["O", "4c", 0.2357, 0.3439, 0.7382]], "relaxed_in": "r²SCAN", "starting_structure": "a calculated one from the Open Quantum Materials Database"}, "values": {"refractive_index_at_long_wavelengths": 2.44, "electronic_permittivity": 6.03, "refractive_index_at_589_nm": 1.26, "refractive_index_at_589_nm_by_polarisation": {"along b": 0.2, "along a": 1.27, "perpendicular to the ab plane": 2.3}, "birefringence_at_long_wavelengths": 0.699, "birefringence_at_589_nm": 2.099, "abbe_number": null, "onset_of_direct_absorption_at_1_per_μm_eV": 1.66, "onset_above_band_gap_eV": 0.04, "onset_of_direct_absorption_at_10_per_μm_eV": 1.69, "direct_absorption_at_589_nm_per_μm": 35, "efficiency_of_an_ideal_solar_cell_0.5_μm_thick_by_direct_absorption_percent": 23.5}, "ground_state": {"method": "r²SCAN", "program": "dft", "energy_above_hull_meV_per_atom": 56, "magnetic_order": "antiferromagnetic"}, "notes_on_the_results": {"notes": ["Every transition is moved up by 1.24 eV, which makes the least direct gap 1.66 eV, as in HSE06. The band gap in HSE06 is 1.62 eV, and without phonons nothing is absorbed between the two.", "The transition across r²SCAN's least direct gap is weak: its Kane energy 2|p|²/m is 0.12 eV, as a mean over polarisations. No transition at that point up to 3.0 eV higher has a mean Kane energy of 1 eV. But absorption is strong just above that gap, so the transition across the least direct gap doesn't describe the edge.", "Some polarisation reaches 1 per μm at 1.66 eV, and at 2.11 eV all of them do, a spread of 0.44 eV. The first polarisation lies along b and the last perpendicular to the ab plane, 90° apart.", "Up to 9 eV, the mean ε₂, smoothed by 0.1 eV, has peaks of 12 at 1.8 eV, 0.64 at 2.8 eV and 5.4 at 5.3 eV.", "Light of 589 nm lies above the direct gap, so the index there is the real part of a complex one, which we haven't tested and which can change fast with the wavelength. The mean index doesn't rise from 656 nm to 486, where it is 2.77 and 1.70, so it has no Abbe number.", "The mean indices, the absorption, its onsets and the efficiency are from n and k averaged over the three principal polarisations, whose permittivities are the eigenvalues of the complex tensor. The electronic permittivity is the mean of those eigenvalues in the static limit, and so needn't be the mean index squared. At 589 nm the three polarisations have indices of 0.20, 1.27 and 2.30, and coefficients 4πk/λ of 51, 53 and 0.90 per μm. The onsets that are given for single polarisations are for linear ones, which needn't be these. Where the polarisations differ much, a real film or powder can be far from their mean, depending on its grains' size and orientation. For the first polarisation, ε₁ is negative, and a flat face would reflect 89% of the light, so the coefficient says how fast light dies away inside the crystal, and not how much of a beam is absorbed. Strong transitions at lower photon energies push at least one polarisation's ε₁ near or below zero there. Local fields and those transitions' lifetimes would move and weaken that resonance, so the values at this wavelength are only rough.", "Sunlight (AM1.5G) offers 24.7 mA/cm² above the band gap of 1.62 eV, of which a film 500 nm thick on a mirror, with no reflection at its front, absorbs 19.3. With only the radiative loss of a perfect absorber with that gap, a film's efficiency would be 23.5%. That is as uncertain as the absorption near the edge.", "At photon energies where a polarisation has a negative ε₁ and an ε₂ under 0.05, it reflects light and hardly absorbs it, so its k counts as zero in the absorption, the onsets and the efficiency. That holds for a uniform film, and for these smeared lines, which have no far tails. Lines with tails could absorb much of that light, and so could a film of very fine grains, unless all three ε₁ are negative. Counting that k would raise the efficiency from 23.5 to 24.9%.", "The shift exceeds the gap that it corrects, so the strength of the absorption near the edge is uncertain. Where that absorption is strong, the index is uncertain too, even at long wavelengths. In a magnet one shift for all transitions is crude, and those within an ion's own shell, which colour many such crystals, are missing. If p, d or f levels of Re form a band edge, spin–orbit coupling mixes them, which can brighten a weak or forbidden transition, though not one that parity forbids, and can shrink the spread between polarisations.", "HSE06 can hold up moments and open a false gap in a compound of a 4d or 5d metal that is really a metal, as many ruthenates and molybdates are.", "The remaining notes are on the crystal's structure and ground state.", "Without a U, the gap in r²SCAN of a compound with moments on an open d shell can be several times too narrow."]}, "run_times": {"this_property": ["HSE06 single point with band energies (24 atoms, 32 k-points, bands at 6 k-points, spin-polarised): 58 s on 16 vCPUs (Intel Xeon).", "r²SCAN single point with independent-particle optics (24 atoms, 225 k-points, 141 bands, k·p interpolation between the k-points, spin-polarised): 96 s on 16 vCPUs (Intel Xeon).", "r²SCAN single point with independent-particle optics (24 atoms, 225 k-points, 1 k-point for the optics, 37 empty bands, spin-polarised): 42 s on 16 vCPUs (Intel Xeon).", "Together these used 52 vCPU-minutes."]}}